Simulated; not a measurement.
{"step": "Al(N(CH3)2)(Cp)* → Al(N(CH3)2)* + (Cp)*", "abbreviations": {"Cp": "cyclopentadienyl, C5H5"}, "face": "θ-CuAl₂(001)", "about": "Part of a network of reactions for the thermal atomic layer deposition of CuAl2 on itself. The slab was cut from the crystal at rev-vdW-DF2's lattice (a = 6.044, c = 4.870 Å), and is 7.1 Å thick, with its lowest 55% of atoms held and Al outermost. In rev-vdW-DF2 it had the lowest surface energy of 29 endings of 9 low-index faces that aren't polar, each in its smallest cell, at chemical potentials midway between those of the film's equilibria with its two neighbouring solids. In rev-vdW-DF2's tests of this slab with Cl, CO and an adatom, a finer k-mesh than the energies' moved an energy of adsorption by up to 0.07 eV (5.8%), a wider cell (where the site was the same) by 0.02 eV (1.8%), and more held layers by 0.10 eV (8.0%), where the percentages are of those energies' mean size. The film is taken to be this form of the crystal, though it may grow in another, or be amorphous.", "method": "Plane-wave PAW DFT in our DFT code. rev-vdW-DF2 made the structures and vibrations, from starts that learned potentials proposed, and r²SCAN+rVV10, optB88-vdW and RPBE are single points on those structures. optB88-vdW is close kin to rev-vdW-DF2, so their agreement shows little, and RPBE has no dispersion, so it binds large fragments too weakly. A star marks what is adsorbed. Each fragment is alone in its cell on a clean face, where a film that grows is crowded and rough. Energies are electronic, with no zero-point energy unless they say so. The slab is Al64Cu24, with its lowest 48 atoms held, in a cell of 1.46 nm² by 25 Å, with a dipole correction. Its k-mesh is 3×3 for structures and 3×3 for energies, which are extrapolated from a Gaussian smearing of 0.2 eV. Each energy had a search for lower electronic states. rev-vdW-DF2's also tested for a magnet, and the other methods have spin only where it found one. Wavenumbers are with the slab held still, so by the reduced mass the stretch of a bond to one of its atoms is too low, by up to about half where that atom is much the lighter. Reactants and products are each at their lowest found, and apart, from runs that aren't among those timed here. Atoms count as bonded within 1.22 times the sum of their covalent radii plus 0.1 Å, and hollows of different stacking aren't told apart.", "search": "The learned potential PET-MAD began 32 scans, and refined the lowest, which it also tried at 24 other places. Another learned potential climbed from 32 copies of the lowest tops. DFT tried 3 of the lowest paths, and a lower one may exist. Moves between sites and conformers are taken to be faster than the step. One calculator jumped between all these structures, which is the likely cause of any warning on its trajectory's energy.", "known_errors": ["Against 15 barriers of small molecules on Ru, Rh, Ir and NiAl, derived from measurements (three are those of functionals that match molecular beams, one of them RPBE), the mean absolute error was 0.41 eV (46% of the mean size) in rev-vdW-DF2, 0.50 (55%) in r²SCAN+rVV10, 0.35 (39%) in optB88-vdW and 0.16 (18%) in RPBE. On average rev-vdW-DF2 put the 7 from the gas 0.56 eV (77%) too low, the 5 splittings on the surface 0.29 eV (31%) too low and the 3 recombinations 0.28 eV (22%) too high. In rev-vdW-DF2, 29 differences between them of over 0.2 eV (0.87 on average) were 58% off, and 86% had the right sign. So rev-vdW-DF2 missed our pass mark (0.2 eV and 25%, with differences under 50% off and 85% right in sign). RPBE met it. Trends between faces are barely tested. No measured case had a halogen, a precursor or a large ligand, or was on Mo or a silicide.", "In all 26 whole reactions that were checked against tabulated enthalpies (of metal halides, carbonyls and RuO₄), all four methods put the way from the gaseous precursor to the film too far uphill, by a mean 1.6 to 1.9 eV a molecule (47% to 57% of the mean size). Their spread doesn't show this error, and how it's shared among the steps is unknown.", "A random 162 steps were searched again on PET-MAD alone, about three times as hard and from another seed. In rev-vdW-DF2 its top was over 0.1 eV lower (about 14% of a typical barrier) in 24, and that much higher in 11. Only 10 of the lower ones were converged saddles that lead to the products, and those were at most 0.5 eV lower.", "As a test of the program alone, VASP made r²SCAN+rVV10 single points on the same structures for 1099 steps of smaller fragments without spin. Its barriers differed from our DFT code's by a mean 0.004 eV (0.6% of their mean size), and by at most 0.03."], "outcome": "The top is a saddle that was converged on DFT's forces, with a negative curvature along its mode. DFT relaxations from its two sides gave the structures before and after it. Those could stop at 0.05 eV/Å, so either may be a shelf and no true minimum.", "top_above_the_reactants_eV": {"rev-vdW-DF2": 0.56, "r²SCAN+rVV10": 0.62, "optB88-vdW": 0.68, "RPBE": 0.64, "range": "0.12 eV, 19% of their mean size (0.12 eV without RPBE)"}, "reaction_energy_eV": {"rev-vdW-DF2": 0.19, "r²SCAN+rVV10": 0.25, "optB88-vdW": 0.32, "RPBE": 0.21, "range": "0.13 eV, 54% of their mean size (0.13 eV without RPBE)", "signs": "agree"}, "rates": {"about": "By transition-state theory, at kT/h over the highest in free energy of the top and the two sides, with no tunnelling, diffusion or count of equivalent paths. Where two fragments meet, a constant is per site, and is to be multiplied by both coverages. The adsorbate's atoms vibrate harmonically on a rigid slab, with imaginary modes and those under 50 cm⁻¹ raised to that, which understates the entropy of what is loosely bound.", "°C": [200, 300, 400], "forward": {"rev-vdW-DF2_zero_point_change_to_the_top_eV": -0.03, "rev-vdW-DF2_prefactor_over_the_top_at_300_°C_per_s": "1.4e+12", "log10_rate_constant_per_s": {"rev-vdW-DF2": [6.5, 7.5, 8.2], "r²SCAN+rVV10": [5.9, 7.0, 7.8], "optB88-vdW": [5.2, 6.4, 7.3], "RPBE": [5.6, 6.8, 7.6], "range": [1.3, 1.1, 0.9], "range_without_RPBE": [1.3, 1.1, 0.9]}}, "backward": {"rev-vdW-DF2_zero_point_change_to_the_top_eV": -0.01, "rev-vdW-DF2_prefactor_over_the_top_at_300_°C_per_s": "1.2e+12", "log10_rate_constant_per_s": {"rev-vdW-DF2": [8.1, 8.8, 9.3], "r²SCAN+rVV10": [8.3, 8.9, 9.4], "optB88-vdW": [8.3, 9.0, 9.4], "RPBE": [7.6, 8.4, 8.9], "range": [0.7, 0.6, 0.5], "range_without_RPBE": [0.2, 0.2, 0.1]}}}, "in_rev-vdW-DF2": {"apart": {"Al(N(CH3)2)(Cp)*": "Al to 3 Al; N to 1 Al", "Al(N(CH3)2)*": "Al to 4 Al and 1 Cu; N to 1 Al", "(Cp)*": "C to 1 Al"}, "along_the_path": {"before": {"eV_against_the_top_on_the_structures_mesh": -0.15, "parting_Al1–C17_Å": 2.09, "bonded": "Al to 4 Al and 1 Cu; N to 1 Al"}, "top": {"eV_against_the_top_on_the_structures_mesh": 0.0, "parting_Al1–C17_Å": 2.63, "bonded": "Al to 4 Al and 1 Cu; N to 1 Al; C to 1 Al"}, "after": {"eV_against_the_top_on_the_structures_mesh": -0.18, "parting_Al1–C17_Å": 3.64, "bonded": "Al to 4 Al and 1 Cu; N to 1 Al; C to 1 Al (×2)"}}, "at_the_top": {"bonds_to_the_slab_Å": {"Al1–Cu(s)": [2.55], "Al1–Al(s)": [2.65, 2.71, 2.82, 2.83], "N6–Al(s)": [2.06], "C11–Al(s)": [2.24]}, "own_bonds_Å": {"Al1–N6": 2.0, "C2–N6": 1.48, "N6–C7": 1.48, "C11–C13": 1.45, "C13–C15": 1.38, "C15–C17": 1.44, "C11–C19": 1.43, "C17–C19": 1.41}, "bader_charge_e": -0.71, "bader_charges_e": {"Al1": 0.89, "C2": 0.29, "N6": -1.49, "C7": 0.29, "C11": -0.41, "C13": -0.08, "C15": -0.06, "C17": -0.21, "C19": -0.06}, "work_function_eV": {"clean": 4.06, "with_it": 3.69}, "d_band_centre_of_the_bonded_atoms_when_clean_eV": -3.8, "largest_move_of_a_slab_atom_Å": 0.37, "wavenumbers_cm-1": "24i 57 85 92 100 121 145 171 172 195 204 218 234 267 297 338 421 493 574 583 695 707 740 807 814 841 859 880 968 993 1007 1032 1046 1075 1087 1101 1132 1196 1230 1320 1347 1380 1392 1406 1418 1434 1437 1450 1450 2894 2899 2948 2954 3003 3006 3042 3059 3103 3120 3137", "structure_Å": "Al1 0.00 0.00 1.54; C2 0.21 2.55 3.03; H3 -0.05 2.15 4.02; H4 -0.71 2.79 2.48; H5 0.79 3.48 3.17; N6 1.02 1.55 2.27; C7 2.20 1.24 3.11; H8 1.89 0.87 4.10; H9 2.82 0.47 2.63; H10 2.82 2.14 3.25; C11 -3.81 -1.01 2.51; H12 -4.66 -1.71 2.46; C13 -3.95 0.39 2.86; H14 -4.86 0.98 2.74; C15 -2.74 0.83 3.38; H16 -2.53 1.84 3.72; C17 -1.83 -0.28 3.41; H18 -0.89 -0.31 3.98; C19 -2.51 -1.42 2.93; H20 -2.12 -2.43 2.89; Cu(s) 0.32 0.20 -0.99; Al(s) 1.37 2.16 0.33; Al(s) 2.28 -0.96 0.19; Al(s) -1.90 1.09 -0.05; Al(s) -0.60 -2.11 0.04; Al(s) -3.68 -0.88 0.27"}}, "run_times": ["a search for a fragment's poses with the learned potential PET-MAD (108 atoms): 818 s on 16 vCPUs (AMD EPYC).", "a search for a step's saddles with the learned potential PET-MAD (108 atoms): 1,927 s on 16 vCPUs (Intel Xeon).", "rev-vdW-DF2 search for a saddle and its ends in our DFT code, with the learned potential PET-MAD choosing the steps, 2 runs (108 atoms): 1,350 to 4,031 s each on 16 vCPUs (AMD EPYC, Intel Xeon).", "rev-vdW-DF2 relaxation of a slab in our DFT code (88 atoms): 45 s on 16 vCPUs (AMD EPYC).", "rev-vdW-DF2 single point on a slab in our DFT code, with a search for lower electronic states, 3 runs (88 to 108 atoms): 29 to 444 s each on 16 vCPUs (AMD EPYC).", "r²SCAN+rVV10 single point on a slab in our DFT code, with a search for lower electronic states, 2 runs (88 to 108 atoms): 112 to 180 s each on 16 vCPUs (AMD EPYC).", "optB88-vdW single point on a slab in our DFT code, with a search for lower electronic states, 2 runs (88 to 108 atoms): 32 to 67 s each on 16 vCPUs (AMD EPYC, Intel Xeon).", "RPBE single point on a slab in our DFT code, with a search for lower electronic states, 2 runs (88 to 108 atoms): 34 to 37 s each on 16 vCPUs (AMD EPYC).", "searches for saddles and their ends with a learned potential, and not DFT (108 atoms): 37 s on one shared H100.", "rev-vdW-DF2 force constants of an adsorbate by finite differences in our DFT code, 4 runs (108 atoms): 764 to 1,247 s each on 16 vCPUs (AMD EPYC, Intel Xeon)."]}